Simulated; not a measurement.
{"formula": "Li2Ba3PaO6", "space_group": "P-3m1", "property": "optical response and colour of a metal", "method": {"name": "r²SCAN", "program": "dft", "known_error": "In our tests on 21 metals, its reflectance near 633 nm missed the measured one by 4 percentage points in the median, but by 19 to 28 in copper, TiN and AuAl₂, and in an earlier test by 38 in VN."}, "notes": ["The spectrum is that of independent particles, without local fields or spin–orbit coupling. The free electrons' damping isn't calculated, but taken as 0.1 eV. The transitions between bands are smeared by 0.1 eV, and their lifetimes, which would smooth peaks and dips, are left out.", "A reflectance is a flat surface's at normal incidence, and the colour is that of its mirror reflection in daylight. They and ε are means over polarisations. The film is free-standing and has that mean ε, and the sunlight is AM1.5G. The sphere is far smaller than the wavelength, and a value for a range is a mean over photon energy.", "Correlation, which makes the electrons of a narrow f band heavier, is left out, so the real plasma energies are probably lower. r²SCAN misplaces the f levels of Pa, so the transitions from or to them are unreliable.", "The lowest plasmon is taken as the first energy at which ε₁ rises through zero with an ε₂ under 2, or under 5 if that zero is sharp. The strongest peak of energy loss can lie far higher.", "The remaining notes are on the crystal's structure and ground state.", "Few compounds of Pa have been made, so a missing competing phase is likelier than usual."], "values": {"unscreened_plasma_energy_of_free_electrons_eV": 1.83, "least_unscreened_plasma_energy_over_polarisations_eV": 0.07, "polarisation_of_plasmon_and_onset": "across c", "lowest_plasmon_eV": 1.22, "interband_onset_eV": 0.79, "width_of_clear_window_above_plasmon_eV": 3.48, "reflectance_percent": {"450 nm": 12, "550 nm": 9, "633 nm": 8, "650 nm": 8}, "permittivity_at_633_nm": {"ε1": 3.2, "ε2": 0.18}, "interband_ε2": {"0.5 eV": 0.01, "0.75 eV": 0.54, "1 eV": 0.59, "1.25 eV": 0.31, "1.5 eV": 0.15, "2 eV": 0.13, "3 eV": 0.73, "5 eV": 1.4}, "colour_CIELAB": {"L*": 37, "a*": -1, "b*": -6, "C*": 6}, "sunlight_absorbed_by_an_opaque_piece_percent": 83, "daylight_through_a_10_nm_film_percent": 96, "width_of_hyperbolic_range_eV": 0.74, "absorption_of_a_small_sphere_in_water_um2_per_um3": {"400 to 700 nm": 1.7, "700 to 1350 nm": 5.7}, "mean_interband_ε2_from_800_to_2500_nm": 0.37}, "structure": {"cell": {"a": 6.054, "c": 7.128}, "sites": [["Li", "2d", "1/3", "2/3", 0.2245], ["Ba", "1a", 0, 0, 0], ["Ba", "2d", "1/3", "2/3", 0.639], ["Pa", "1b", 0, 0, 0.5], ["O", "6i", 0.1664, 0.8336, 0.3184]], "relaxed_in": "r²SCAN", "starting_structure": "a calculated one from the Alexandria database"}, "ground_state": {"method": "r²SCAN", "program": "dft", "energy_above_hull_meV_per_atom": 52, "magnetic_order": "none"}, "notes_on_the_results": {"notes": ["The free electrons' plasma energy is 1.83 eV (2.2 across c and 0.1 along c). The plasmon is given for light polarised across c, where the crystal conducts best. With the transitions between bands, the lowest plasmon lies at 1.22 eV, where that polarisation's ε₁ rises through zero and ε₂, with the free electrons' part, is 0.73. By axis, the lowest plasmons are: 1.22 eV across c and none under 8 eV along c.", "Up to 8 eV, the mean ε₂ of the transitions between bands has local peaks of 0.78 at 0.9 eV, 1.2 at 3.4 eV, 4.5 at 7.1 eV and 4.7 at 7.7 eV. For light polarised across c, the ε₂ of the transitions between bands first reaches 1 at 0.79 eV. It stays under 1 from the plasmon up to 4.70 eV, which is a clear window of 3.48 eV.", "At 633 nm, depending on the polarisation, it reflects 5% across c and 14% along c, a contrast of 9 points.", "Between 0.5 and 5 eV, a small sphere of it in water absorbs with its most prominent peak at 0.81 eV, where its cross-section for each volume is 29 μm² per μm³ and ε is −3.3 + 2.0i for the polarisation that absorbs most. The sphere's plasmon needs ε₁ near −3.5 and a small ε₂.", "From 0.3 eV, the lowest energy that is looked at, to 1.04 eV the crystal is hyperbolic: ε₁ is negative for one polarisation and positive for another, and in both larger in size than ε₂. The loss matters least at 0.56 eV, where ε is −11 + 2.8i across c and 4.4 + 0.00i along c. Its upper end is set by the negative ε₁, and just beyond it ε is −1.1 + 1.2i across c.", "The remaining notes are on the crystal's structure and ground state.", "The ground state's Fermi level lies about 0.8 eV above a gap of about 1.8 eV, with 1 electron between them for every 12 atoms. r²SCAN puts the filled 5f levels of protactinium too high and the empty ones too low, which can close a gap. Such salts are usually insulators, so the real crystal may well have a gap."]}, "run_times": {"this_property": ["r²SCAN single point with independent-particle optics (12 atoms, 288 k-points, 136 bands, k·p interpolation between the k-points): 2.1 min on 4 vCPUs (Intel Xeon)."]}}